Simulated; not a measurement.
{"property": "core-level binding energies and their shifts (XPS)", "surface": "hydroxylated α-Al₂O₃(0001), with 15.3 bridging OH per nm²", "species": "AlI3 (aluminium triiodide), adsorbed whole. Its Al is bonded to 3 O of the surface. It accepts 4 hydrogen bonds.", "structure_from": "r²SCAN+rVV10 in our DFT code relaxed it, after a search with a learned potential. It's the lowest structure found in which the adsorbate stays whole, and its reactions, which may lead lower, weren't searched for. In that functional it lies at -3.02 eV from the clean slab and the free adsorbate.", "series": ["Core levels after adsorption of compounds of Al on hydroxylated α-Al₂O₃(0001), with 15.3 bridging OH per nm², changing the ligands", "Core levels after adsorption of the compounds MI3 on hydroxylated α-Al₂O₃(0001), with 15.3 bridging OH per nm², changing the central atom M", "Core levels after adsorption of AlI3 on the metals, nitrides and oxides that meet in selective deposition, changing the surface"], "slab": "The slab was cut from the bulk crystal, with 4 Al–O₃–Al layers, of which the lowest is held. Each outer Al was replaced by three H. Its back is bare and relaxed. Here its cell has 50 Al, 84 O, 21 H and 3 I in all, on 1.37 nm², which makes 0.73 of the added species per nm².", "definition": "A binding energy is the energy that takes one electron out of that atom's core shell, with the other electrons relaxed and the nuclei held, as in the main line of an X-ray photoelectron spectrum (XPS). It counts from the clean face's vacuum level, with the substrate's own lines held where they are on the clean face, as spectra are aligned in practice. A measured spectrum counts from the sample's Fermi level, and so lies several eV lower, so it's the distances between the lines here, the substrate's included, that compare with one. A shift is this line less the other, so that a positive one is a higher binding energy. Its initial-state part is the change in the depth of the shell's Kohn–Sham level without a hole, and its final-state part is the rest, which is negative where the hole is better screened. Satellites, multiplets and vibrations are left out.", "method": "Plane-wave PAW DFT in VASP 6.6.1, in r²SCAN, HSE06 and PBEsol, all on that one structure, with a cutoff of 450 eV, real-space projectors, Gaussian smearing of 0.05 eV, the Γ point, and the Coulomb kernel cut off across the vacuum. The PAW files are Al_GW, O, H and I. Each energy is the difference of two self-consistent total energies, with and without the hole (ΔSCF). The hole is spherical and has no spin, and the rest of the core is frozen. The runs have no spin. The electron leaves the slab. Our own classical correction turns the thin slab, with a hole in every cell, into a thick solid with one hole. It treats the hole as a charge in a layered dielectric (after Komsa and Pasquarello, Phys. Rev. Lett. 110, 095505, 2013), whose permittivity is the slab's own answer to a field in r²SCAN. With a hole the bands' fillings are held, with few or no empty bands, so VASP's warnings of too few bands and of their order are expected. The energy is minimised until a step gains under 3 meV, or for at most 16 steps (twice, if those still gain over 30), in PBEsol from the ground state's orbitals, and then in each other functional from the last one's. That aims at the state which grows out of the ground state, though where the hole pulls an empty level down, electrons can drift into it. Charges are Bader's, from critic2, and count the hole's own. They're only a rough guide to a shift, since a hole makes its atom's basin swell, and the border between two atoms of one element moves easily. So a species' gain of Bader electrons overstates what the hole draws from the slab, most of all where its atom is bonded to the surface. A bond here is a distance within about 0.4 Å of the sum of two covalent radii.", "scale": "The calculation gives only differences, so each functional is made to match one measured line of each element, which no shift depends on: Al 2p3/2 at 72.7 eV from the Fermi level in aluminium (as given by Preobrajenski et al., 2021), with HSE06 made to match r²SCAN on AlCl3 gas instead; I 3d5/2 at 627.56 eV in HI gas (as given by Beach, 1985); O 1s at 539.9 eV in H2O gas (as given by Ozaki et al., 2016). ", "known_errors": "Our lab check was on OH, water and small molecules on oxides, half of them on TiO₂. r²SCAN missed 14 measured shifts between two lines of one element in one sample by 0.30 eV on average, or 11% of their mean size (HSE06 by 0.31 eV and PBEsol by 0.29 eV), and by 1.1 at most, and had the right sign in 14 of the 14 of 0.2 eV or more. It missed 4 distances between lines of unlike elements by 0.34 eV on average, or 0.16% (HSE06 by 0.26 eV and PBEsol by 0.53 eV), and by 0.5 at most. That met our own marks. It had no case like this one, with such a species on this sort of substrate, so these values' errors may be larger. The scale of Al is set in a metallic crystal, and carries over to other materials less well. On such scales r²SCAN's binding energies of gases were off from measurements by -0.1 to +0.1 eV for Sn, -1.2 to -0.3 eV for Ti, -1.1 to -0.3 eV for Cr, +0.3 to +0.4 eV for Fe and +0.2 to +0.9 eV for Co (at most 0.3%), and no other element was tested. A distance between such a line and another element's has that error too, and shifts between like compounds should be surer. On the molecules by which we chose the PAW files, r²SCAN's shifts differed on average from those of all-electron PySCF, whose whole core relaxes, by 0.15 eV for Al (6%; 6 molecules; 0.09 eV in the final-state part alone), 0.05 eV for I (1%; 3 molecules; 0.32 eV in the final-state part alone) and 0.03 eV for O (2%; 8 molecules; 0.05 eV in the final-state part alone). In tests on a few insulators and semiconductors, a line moved by 0.03 eV on average and 0.16 at most with the holes twice as far apart, at the same coverage (21 holes, in PBEsol); by 0.03 eV on average and 0.10 at most with a thicker slab (9 holes, in PBEsol); by 0.01 eV on average and 0.08 at most with a finer k-mesh (15 holes, in PBEsol); by 0.03 eV on average and 0.13 at most with a cutoff of 600 eV and exact projectors (9 holes, in r²SCAN). Between our thin slabs of one compound, the distance of the substrate's own lines from each other varies by up to about 0.4 eV (0.7 in SrTiO₃). No shift of a surface species from a free molecule was checked against measurements, and such a one also has the error of the face's vacuum level. The lines are for this coverage, and include the field of the species in the other cells. In three PBEsol tests outside metals, a quarter of the coverage moved a line by 0.14 to 0.37 eV, or 14 to 27% of the species' change to the vacuum level. A line also depends on its structure: bonds 0.02 Å shorter moved one molecule's Hf 4f by 0.22 eV.", "substrate": {"about": "Its own lines are of a hole on one atom near the clean slab's middle, which is only 4 Å under its outermost atoms, moved by their initial-state shifts to the mean of that element's atoms there.", "binding_energy_eV": {"Al 2p3/2": {"r²SCAN": 77.52, "HSE06": 77.42, "PBEsol": 77.28}, "O 1s": {"r²SCAN": 534.24, "HSE06": 534.16, "PBEsol": 534.34}}, "standard_deviation_of_those_atoms'_levels_in_r²SCAN_eV": {"Al": 0.13, "O": 0.04}, "electronic_permittivity_in_the_slab's_middle_in_r²SCAN": 3.1, "change_of_the_vacuum_level_from_the_clean_face's_in_r²SCAN_eV": 2.14}, "lines": [{"line": "Al 2p3/2", "atom": "Al1", "which_is": "Al in AlI3, bonded to 3 I, and to 3 O of the surface", "atoms_like_it_with_itself": 1, "bond_lengths_ang": {"I": [2.67, 2.76, 2.79], "surface O": [1.97, 1.97, 1.99]}, "height_over_the_clean_face's_outermost_heavy_atom_ang": 1.4, "binding_energy_eV": {"r²SCAN": 78.82, "HSE06": 78.79, "PBEsol": 78.58}, "shifts": [{"from": "the substrate's own line", "eV": {"r²SCAN": 1.3, "HSE06": 1.38, "PBEsol": 1.3}, "initial-state_part_in_r²SCAN_eV": 1.83, "final-state_part_in_r²SCAN_eV": -0.53}, {"from": "free AlI3's Al bonded to 3 I", "eV": {"r²SCAN": -2.85, "HSE06": -2.93, "PBEsol": -2.93}, "initial-state_part_in_r²SCAN_eV": -2.18, "final-state_part_in_r²SCAN_eV": -0.67}], "in_r²SCAN": {"bader_charge_without_and_with_the_hole_e": [2.33, 2.0], "species'_gain_of_bader_electrons_with_the_hole": 0.28, "correction_for_the_hole's_images_already_included_eV": 2.46}}, {"line": "I 3d5/2", "atom": "I2", "which_is": "I in AlI3, bonded to Al", "atoms_like_it_with_itself": 3, "bond_lengths_ang": {"Al": [2.79]}, "hydrogen_bonds": ["accepted from O, 2.47 Å from the H", "accepted from O, 2.86 Å from the H"], "height_over_the_clean_face's_outermost_heavy_atom_ang": 2.9, "binding_energy_eV": {"r²SCAN": 622.73, "HSE06": 622.7, "PBEsol": 622.86}, "shifts": [{"from": "free AlI3's I bonded to Al", "eV": {"r²SCAN": -3.82, "HSE06": -3.87, "PBEsol": -3.71}, "initial-state_part_in_r²SCAN_eV": -2.84, "final-state_part_in_r²SCAN_eV": -0.98}], "in_r²SCAN": {"bader_charge_without_and_with_the_hole_e": [-0.72, 0.03], "species'_gain_of_bader_electrons_with_the_hole": 0.16, "range_of_the_like_atoms'_initial-state_shifts_from_this_one_eV": [-0.09, 0.0], "correction_for_the_hole's_images_already_included_eV": 2.52}}, {"line": "O 1s", "atom": "O3", "which_is": "surface O bonded to H and 2 Al, and to Al of the species", "atoms_like_it_with_itself": 3, "bond_lengths_ang": {"H": [0.98], "Al": [1.9, 2.03], "species Al": [1.97]}, "hydrogen_bonds": ["donated to O, 2.08 Å from the H", "donated to O, 2.08 Å from the H"], "height_over_the_clean_face's_outermost_heavy_atom_ang": 0.0, "binding_energy_eV": {"r²SCAN": 536.3, "HSE06": 536.22, "PBEsol": 536.26}, "shifts": [{"from": "the substrate's own line", "eV": {"r²SCAN": 2.06, "HSE06": 2.06, "PBEsol": 1.91}, "initial-state_part_in_r²SCAN_eV": 1.65, "final-state_part_in_r²SCAN_eV": 0.41}], "in_r²SCAN": {"bader_charge_without_and_with_the_hole_e": [-1.56, -0.99], "range_of_the_like_atoms'_initial-state_shifts_from_this_one_eV": [-0.01, 0.08], "correction_for_the_hole's_images_already_included_eV": 2.3}}], "agreement_of_the_functionals": {"shifts_whose_sign_they_agree_on": 4, "shifts_whose_sign_they_disagree_on": 0, "their_mean_span": "0.12 eV, or 5% of the shifts' mean size"}, "clean_face's_top_atoms'_binding_energies_in_r²SCAN_eV": ["O bonded to H and 2 Al, 0.0 Å deep: 535.89", "Al bonded to 6 O, 0.9 Å deep: 77.47", "Al bonded to 6 O, 1.2 Å deep: 77.80", "O bonded to 4 Al, 2.2 Å deep: 534.48"], "structure": {"about": "In Å, with z along the outward normal. The atoms with lines are numbered, and the rest of the species and the slab's nearest atoms follow.", "cell_ang": [[12.576, 0.0, 0.0], [-6.288, 10.891, 0.0], [0.0, 0.0, 20.0]], "atoms": ["Al1 0.00 0.00 0.00", "I2 -0.33 -2.33 1.49", "O3 -0.20 1.40 -1.37", "I -1.95 1.22 1.52", "I 1.98 0.89 1.56", "H -1.10 1.80 -1.35", "Al 0.94 2.62 -2.30", "O -1.07 -0.90 -1.39", "O 1.34 -0.51 -1.38", "Al 0.03 0.01 -2.83", "H -3.04 1.06 -0.55", "H 0.70 -3.27 -0.55", "H -0.89 -1.87 -1.39", "H 2.59 2.11 -0.55", "H 2.13 0.08 -1.34", "O 1.21 1.15 -3.58", "O -0.45 3.05 -3.54", "O 2.46 2.12 -1.51", "O -1.55 0.44 -3.59", "O 0.51 4.11 -1.40", "O -3.02 1.01 -1.52", "H -2.02 -3.51 -0.50", "O -2.00 3.67 -1.46", "H -1.86 3.80 -0.52", "O 0.65 -3.15 -1.51", "Al -2.68 -0.53 -2.34", "H 4.39 -0.20 -0.51", "Al -1.78 2.09 -4.43", "Al -0.85 4.67 -2.61"]}, "run_times": ["the ground state of a slab in VASP, in PBEsol and then r²SCAN and then HSE06, with its answer to a field (158 atoms): 1,475 s on 16 vCPUs (AMD EPYC).", "a core hole of a slab in VASP, in PBEsol and then r²SCAN and then HSE06, 3 runs (158 atoms): 642 to 730 s each on 16 vCPUs (AMD EPYC, Intel Xeon)."]}